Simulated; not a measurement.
{"formula": "VMnFe", "space_group": "P3m1", "property": "optical response and colour of a metal", "method": {"name": "r²SCAN", "program": "dft", "known_error": "In our tests on 21 metals, its reflectance near 633 nm missed the measured one by 4 percentage points in the median, but by 19 to 28 in copper, TiN and AuAl₂, and in an earlier test by 38 in VN."}, "notes": ["The spectrum is that of independent particles, without local fields or spin–orbit coupling. The free electrons' damping isn't calculated, but taken as 0.1 eV. The transitions between bands are smeared by 0.1 eV, and their lifetimes, which would smooth peaks and dips, are left out.", "A reflectance is a flat surface's at normal incidence, and the colour is that of its mirror reflection in daylight. They and ε are means over polarisations. The film is free-standing and has that mean ε, and the sunlight is AM1.5G. The sphere is far smaller than the wavelength, and a value for a range is a mean over photon energy. The dip is the lowest clear local minimum from 390 to 750 nm, and its place is only rough.", "These are the figures of the magnetic order that is given, and can change much with that order. The plasma energy and colour can be far off if the moments are false.", "The lowest plasmon is taken as the first energy at which ε₁ rises through zero with an ε₂ under 2, or under 5 if that zero is sharp. The strongest peak of energy loss can lie far higher. Over 8 eV ε₁ often grazes zero, so the plasmon can be many eV wide, and another zero could have counted. Its energy hasn't been tested against measurement.", "The remaining notes are on the crystal's structure and ground state.", "r²SCAN puts the magnetic metals Cr, Fe and Co too low in energy beside many of their compounds, so one that has been made can seem unstable, most of all where that element is among its competing phases.", "r²SCAN can give a metal moments that are too large, or that the real one lacks, and can choose the wrong order.", "r²SCAN's large moments on V made several metals' volumes over 5% too large in our tests."], "values": {"unscreened_plasma_energy_of_free_electrons_eV": 3.58, "least_unscreened_plasma_energy_over_polarisations_eV": 2.93, "polarisation_of_plasmon_and_onset": "across c", "lowest_plasmon_eV": 9.77, "interband_onset_eV": null, "reflectance_percent": {"450 nm": 54, "550 nm": 53, "633 nm": 57, "650 nm": 58}, "permittivity_at_633_nm": {"ε1": 2.9, "ε2": 28}, "dip_in_reflectance": {"wavelength_nm": 510, "reflectance_percent": 53}, "interband_ε2": {"0.5 eV": 67, "0.75 eV": 43, "1 eV": 28, "1.25 eV": 31, "1.5 eV": 33, "2 eV": 27, "3 eV": 22, "5 eV": 9.1}, "colour_CIELAB": {"L*": 79, "a*": 2, "b*": 1, "C*": 3}, "sunlight_absorbed_by_an_opaque_piece_percent": 42, "daylight_through_a_10_nm_film_percent": 18, "width_of_hyperbolic_range_eV": 0.0, "absorption_of_a_small_sphere_in_water_um2_per_um3": {"400 to 700 nm": 10, "700 to 1350 nm": 4.0}, "mean_interband_ε2_from_800_to_2500_nm": 37}, "structure": {"cell": {"a": 4.131, "c": 5.072}, "sites": [["V", "1a", 0, 0, 0], ["V", "1b", "1/3", "2/3", 0.3561], ["Mn", "1a", 0, 0, 0.507], ["Mn", "1c", "2/3", "1/3", 0.1838], ["Fe", "1b", "1/3", "2/3", 0.8441], ["Fe", "1c", "2/3", "1/3", 0.6854]], "relaxed_in": "r²SCAN", "starting_structure": "a calculated one from the Alexandria database"}, "ground_state": {"method": "r²SCAN", "program": "dft", "energy_above_hull_meV_per_atom": 42, "magnetic_order": "ferrimagnetic"}, "notes_on_the_results": {"notes": ["The free electrons' plasma energy is 3.58 eV (3.9 across c and 2.9 along c). The plasmon is given for light polarised across c, where the crystal conducts best. That polarisation's ε₁ first rises through zero at 0.94 eV, but with an ε₂ of 29 that is too damped to count as a plasmon. The lowest zero that is sharp, or has little loss, is the plasmon at 9.77 eV.", "Up to 8 eV, the mean ε₂ of the transitions between bands has a local peak of 4.6 at 7.6 eV. For light polarised across c, the ε₂ of the transitions between bands is already over 1 at 0.3 eV, the lowest energy that is looked at, so no onset is given. A clear window, in which it stays under 1 just above the plasmon, is looked for only where the plasmon lies under 5 eV.", "At 633 nm, depending on the polarisation, it reflects 57% across c and 59% along c, a contrast of 3 points by the unrounded values.", "The absorption of a small sphere of it in water has no strong, clear peak between 0.5 and 5 eV, but rises to 44 μm² per μm³ by 5 eV. The sphere's plasmon needs ε₁ near −3.5 and a small ε₂.", "From 0.35 eV to 0.57 eV, ε₁ is negative for one polarisation and positive for another, and that is the widest of several such stretches. But to count as hyperbolic it has to be larger in size than ε₂ in both, and no such range is 0.05 eV wide. Within that stretch it comes nearest at 0.45 eV, where ε is −46 + 83i across c and 8.1 + 89i along c."]}, "run_times": {"this_property": ["r²SCAN single point with independent-particle optics (6 atoms, 1,152 k-points, 103 bands, k·p interpolation between the k-points, spin-polarised): 3.1 min on 4 vCPUs (AMD EPYC)."]}}